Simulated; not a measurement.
{"formula": "Mo2CrGe", "space_group": "P4_2/mmc", "property": "magnetic ground state among collinear orders", "method": {"name": "r²SCAN", "program": "dft", "known_error": "On metals of V to Ni other than oxides and halides in our tests, it told rightly whether a magnet has a net moment or is an antiferromagnet in 82 of 96, made strong magnets' net moments 14% too large on average, and gave moments to 13 of 22 that have no magnetic order. Its competing phases and elements may have used any of our builds. Put on one zero, their energies agreed within 0.13 meV per atom in nine of ten, but about one magnetic run in fifty ended in another state."}, "notes": ["The moments are spins alone, and a site's is that within a sphere whose radius is about 0.4 of its atom's shortest bond.", "r²SCAN puts the magnetic metals Cr, Fe and Co too low in energy beside many of their compounds, so one that has been made can seem unstable, most of all where that element is among its competing phases.", "Plain r²SCAN's moments in the antiferromagnetic metals that we tested were about right where the measured ones are large, but 1 to 2 μB too high where those are about 2 μB or less. Plain r²SCAN also gives moments, small or large, to many metals that have no magnetic order."], "caution": "Some of these results are doubtful; see the notes after them.", "structure": {"cell": {"a": 4.922, "c": 4.792}, "sites": [["Mo", "4j", 0.253, 0, 0], ["Cr", "2f", 0.5, 0.5, 0.25], ["Ge", "2c", 0, 0.5, 0]], "relaxed_in": "r²SCAN", "starting_structure": "a calculated one from the Open Quantum Materials Database"}, "values": {"magnetic_order": "antiferromagnetic", "kind_of_order_is_decided_in_this_method": true, "net_moment_μB_per_formula_unit": 0.0, "site_moments_μB": {"Cr": [2.42, -2.42]}, "list_of_orders": [{"order": "the ground state's order (spins opposed in all of the Cr–Cr pairs at 2.38 Å, none at 4.87 Å and none at 6.88 Å)", "energy_meV_per_magnetic_atom": -246}, {"order": "spins opposed in all of the Cr–Cr pairs at 2.38 Å, 1/4 at 4.87 Å and half at 6.88 Å", "energy_meV_per_magnetic_atom": -240}, {"order": "spins opposed in all of the Cr–Cr pairs at 2.38 Å, half at 4.87 Å and all at 6.88 Å", "energy_meV_per_magnetic_atom": -237}, {"order": "spins opposed in all of the Cr–Cr pairs at 2.38 Å, half at 4.87 Å and half at 6.88 Å", "energy_meV_per_magnetic_atom": -237}, {"order": "no moments", "energy_meV_per_magnetic_atom": 0}]}, "ground_state": {"method": "r²SCAN", "program": "dft", "energy_above_hull_meV_per_atom": 48}, "notes_on_the_results": {"notes": ["By their coarse meshes of k-points, the list's energies can be several meV off.", "Spins are opposed in all of the Cr–Cr pairs at 2.40 Å. The spins form alternating (001) layers, 2.4 Å apart.", "This is the lowest state found from 20 collinear starts. The list's distances and energies, per Cr, are from rougher runs with fewer k-points, on the structure relaxed from parallel spins. With the two compared states relaxed and with the full k-points, this state lies 280 meV per Cr below the state without moments. The list leaves out further states, from −232 up."]}}